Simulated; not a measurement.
{"material": "amorphous In₀.₉Hf₀.₁O₁.₅₅ on 4H-SiC", "family": "amorphous insulators on GaN and silicon carbide", "design": {"channel": "4H-SiC", "host": "In", "guest": "Hf", "share": 0.1, "nitrogen": 0}, "what": "one cell of amorphous In₀.₉Hf₀.₁O₁.₅₅", "formula": "Hf5In40O70", "method": "Quenched from the melt with the learned potential PET-MAD, which also gave the vibrations, and relaxed with its cell in r²SCAN (our DFT code). The gap with vibrations is from one snapshot, so its difference from the gap at rest is noisy. A gap is at Γ. It passes over one filled level for every 20 anions, and up to as many empty ones that are spread over fewer than ten atoms. The optical permittivity is from r²SCAN in VASP.", "check_against_measurements": {"summary": "Barriers for holes were compared with 18 photoemission values from three groups, mostly of simple oxides on GaN. A change of insulator within one group's values was 0.63 eV off, against 1.03 eV for predicting no change, but among the metal oxides alone it was hardly better than predicting no change. Barriers for electrons failed the same check (1.6 eV off, no better than no change), and oxynitrides, the interface's own dipole and the other properties are unchecked.", "properties": {"barrier for holes": {"bar": "missed, with an error in a change of 0.63 eV, where 0.5 was allowed and predicting no change gives 1.03", "least_change_taken_as_resolved": "0.65 eV"}}, "failed": {"barrier for electrons": "an error in a change of 1.63 eV, against a bar of 0.50 and 1.60 for predicting no change"}}, "known_limit": "Against 12 measured cases on GaN and SiC, ten of this method's conduction edges were within about 0.8 eV, as often high as low. MgO's was about 3 eV too low, and that of an oxide of Al and Ti 1.5 eV too high. So a change in the barrier for electrons between insulators was no better than predicting none.", "caveats": ["By our own rule, a cell is partly crystallised if its cations' strongest Bragg peak is over half a perfect crystal's. Glassy ones have 0.15 to 0.4 of it, and some lie between.", "The hybrid's gaps of these glasses can miss those of real films by about 2 eV either way. Silica's is 9.9 eV against a measured 8.9 (Afanas'ev and Stesmans, 2000), and MgO's barriers on GaN are 2.3 eV for holes and 0.1 for electrons, against a measured 1.2 and 2.8 (Supardan and colleagues, 2019)."], "quench_ps": 13.8, "partly_crystallised": false, "density_g_cm3": 6.958, "optical_permittivity_zz": 4.368, "gap_ev": {"r2scan": 1.658, "hse06": 2.637, "dielectric_dependent_pbe0": 3.168, "dielectric_dependent_pbe0_with_vibrations": 2.997}, "cations": {"Hf": {"anions_around": 6.2, "median_bond_angstrom": 2.106}, "In": {"anions_around": 5.5, "median_bond_angstrom": 2.151}}, "largest_force_left_ev_angstrom": 0.018, "structure_from_learned_potential": {"lattice_angstrom": [[11.649, 0.0, 0.0], [0.0, 11.649, 0.0], [0.0, 0.0, 11.649]], "sites_fractional": [["O", 0.9372, 0.7519, 0.9887], ["O", 0.9341, 0.8074, 0.5834], ["O", 0.7815, 0.6571, 0.4798], ["O", 0.1871, 0.6703, 0.9095], ["In", 0.2677, 0.9266, 0.1628], ["In", 0.7503, 0.7347, 0.9222], ["In", 0.6556, 0.5486, 0.7351], ["In", 0.2322, 0.8324, 0.84], ["O", 0.247, 0.4358, 0.7724], ["O", 0.4541, 0.5168, 0.6711], ["O", 0.7594, 0.4706, 0.3449], ["In", 0.5861, 0.2552, 0.9955], ["In", 0.6019, 0.5321, 0.0386], ["O", 0.32, 0.084, 0.5225], ["In", 0.7609, 0.8725, 0.1852], ["In", 0.4944, 0.1475, 0.5864], ["In", 0.3494, 0.3767, 0.6242], ["O", 0.0243, 0.6409, 0.4357], ["O", 0.414, 0.2397, 0.2574], ["In", 0.0323, 0.2438, 0.4891], ["O", 0.1808, 0.308, 0.582], ["In", 0.8086, 0.1379, 0.0529], ["O", 0.543, 0.5277, 0.4327], ["In", 0.5651, 0.9026, 0.4276], ["O", 0.1226, 0.193, 0.3298], ["O", 0.3694, 0.7489, 0.7617], ["In", 0.2024, 0.5665, 0.0516], ["In", 0.0072, 0.6575, 0.8403], ["O", 0.7796, 0.5654, 0.0161], ["O", 0.7306, 0.8899, 0.4945], ["O", 0.1369, 0.8804, 0.5333], ["O", 0.4227, 0.2269, 0.9372], ["O", 0.6602, 0.8124, 0.0506], ["In", 0.5622, 0.1349, 0.2646], ["O", 0.0049, 0.5136, 0.9485], ["O", 0.8129, 0.7012, 0.2487], ["O", 0.5348, 0.7356, 0.3766], ["O", 0.578, 0.0119, 0.6615], ["O", 0.6692, 0.2693, 0.3243], ["In", 0.9913, 0.0585, 0.2902], ["In", 0.8865, 0.504, 0.4792], ["In", 0.0239, 0.1644, 0.8505], ["O", 0.4505, 0.3006, 0.4953], ["In", 0.7971, 0.3162, 0.6971], ["O", 0.327, 0.5756, 0.1957], ["O", 0.9413, 0.3695, 0.5847], ["O", 0.433, 0.8473, 0.5447], ["O", 0.5693, 0.6101, 0.8827], ["In", 0.2979, 0.1734, 0.3685], ["O", 0.0857, 0.7986, 0.7421], ["In", 0.3683, 0.4006, 0.1973], ["In", 0.7606, 0.7751, 0.6366], ["In", 0.6944, 0.0305, 0.7971], ["O", 0.7249, 0.4557, 0.5959], ["O", 0.2594, 0.6453, 0.5184], ["O", 0.2086, 0.3749, 0.0911], ["O", 0.3377, 0.0037, 0.3126], ["O", 0.9543, 0.3278, 0.8009], ["In", 0.618, 0.3669, 0.4699], ["Hf", 0.1061, 0.7144, 0.5789], ["O", 0.9882, 0.9925, 0.857], ["In", 0.4508, 0.6548, 0.5393], ["O", 0.2749, 0.7773, 0.3108], ["In", 0.1991, 0.608, 0.3374], ["O", 0.8759, 0.1752, 0.2209], ["O", 0.7169, 0.1755, 0.8896], ["O", 0.3569, 0.4993, 0.9725], ["O", 0.5924, 0.7044, 0.6476], ["In", 0.2851, 0.3391, 0.9235], ["O", 0.625, 0.11, 0.0976], ["O", 0.8814, 0.9197, 0.3075], ["O", 0.2252, 0.4237, 0.3303], ["In", 0.0817, 0.4111, 0.7012], ["In", 0.0867, 0.366, 0.2303], ["O", 0.8326, 0.045, 0.6812], ["O", 0.5814, 0.0797, 0.4364], ["Hf", 0.6649, 0.615, 0.3425], ["O", 0.397, 0.816, 0.0926], ["O", 0.3883, 0.2223, 0.7123], ["O", 0.0914, 0.9609, 0.1785], ["O", 0.8183, 0.6569, 0.7726], ["In", 0.0185, 0.918, 0.0171], ["Hf", 0.3461, 0.0701, 0.919], ["In", 0.4332, 0.7141, 0.2271], ["Hf", 0.8753, 0.3973, 0.9617], ["In", 0.9221, 0.6143, 0.1218], ["In", 0.4993, 0.8655, 0.7291], ["O", 0.0628, 0.1236, 0.6658], ["O", 0.8522, 0.9697, 0.0645], ["O", 0.5224, 0.3881, 0.0981], ["In", 0.8945, 0.7801, 0.4069], ["In", 0.7606, 0.0706, 0.5176], ["O", 0.9307, 0.4263, 0.143], ["O", 0.3029, 0.9847, 0.765], ["In", 0.5306, 0.9377, 0.064], ["O", 0.7377, 0.4119, 0.8402], ["O", 0.747, 0.3251, 0.077], ["O", 0.9488, 0.2353, 0.996], ["O", 0.927, 0.1043, 0.4562], ["O", 0.9569, 0.3638, 0.3601], ["Hf", 0.8125, 0.3316, 0.2452], ["In", 0.3813, 0.5868, 0.825], ["O", 0.0889, 0.6049, 0.1864], ["O", 0.5827, 0.6145, 0.1917], ["O", 0.2059, 0.9409, 0.9785], ["In", 0.2381, 0.1308, 0.6756], ["O", 0.3817, 0.0474, 0.0829], ["O", 0.5001, 0.9799, 0.8872], ["In", 0.9945, 0.9554, 0.6731], ["In", 0.2887, 0.9033, 0.4518], ["O", 0.2033, 0.1842, 0.8724], ["O", 0.6846, 0.2261, 0.5884], ["O", 0.0463, 0.5816, 0.6776], ["O", 0.5993, 0.9411, 0.2471], ["O", 0.6923, 0.854, 0.7941]]}, "structure_after_r2scan": {"lattice_angstrom": [[11.186, 0.024, -0.126], [0.024, 11.887, -0.276], [-0.126, -0.276, 11.862]], "sites_fractional": [["O", 0.933, 0.753, 0.9876], ["O", 0.9342, 0.7947, 0.59], ["O", 0.7737, 0.6541, 0.4745], ["O", 0.2005, 0.6652, 0.9099], ["In", 0.2747, 0.9324, 0.1746], ["In", 0.735, 0.7245, 0.9161], ["In", 0.645, 0.5463, 0.7282], ["In", 0.2387, 0.8293, 0.8487], ["O", 0.2495, 0.431, 0.7793], ["O", 0.4494, 0.5176, 0.6681], ["O", 0.7491, 0.471, 0.3354], ["In", 0.5873, 0.2443, 0.0107], ["In", 0.5754, 0.5275, 0.0284], ["O", 0.3204, 0.0828, 0.5303], ["In", 0.7681, 0.8731, 0.1943], ["In", 0.5089, 0.1507, 0.5922], ["In", 0.3501, 0.3745, 0.6263], ["O", 0.0242, 0.6417, 0.4372], ["O", 0.4147, 0.2399, 0.2624], ["In", 0.0335, 0.2625, 0.4703], ["O", 0.1784, 0.3034, 0.5845], ["In", 0.8254, 0.1391, 0.0484], ["O", 0.5269, 0.5231, 0.4129], ["In", 0.5586, 0.9027, 0.4245], ["O", 0.1321, 0.1954, 0.3256], ["O", 0.3634, 0.7457, 0.7514], ["In", 0.1994, 0.5608, 0.0484], ["In", 0.0047, 0.6567, 0.8417], ["O", 0.771, 0.5606, 0.0121], ["O", 0.7292, 0.8834, 0.4961], ["O", 0.1392, 0.8741, 0.55], ["O", 0.4256, 0.2141, 0.9398], ["O", 0.677, 0.8234, 0.0479], ["In", 0.5604, 0.125, 0.2663], ["O", 0.0094, 0.5139, 0.9428], ["O", 0.8097, 0.7047, 0.2528], ["O", 0.5304, 0.734, 0.376], ["O", 0.5763, 0.0178, 0.6766], ["O", 0.6765, 0.2621, 0.3195], ["In", 0.9876, 0.0597, 0.2814], ["In", 0.8833, 0.5084, 0.473], ["In", 0.0198, 0.1639, 0.848], ["O", 0.4448, 0.2919, 0.493], ["In", 0.7954, 0.3262, 0.684], ["O", 0.3243, 0.5738, 0.1942], ["O", 0.9412, 0.3816, 0.5788], ["O", 0.4334, 0.8492, 0.5459], ["O", 0.5677, 0.6177, 0.8801], ["In", 0.3102, 0.1762, 0.3835], ["O", 0.0819, 0.7984, 0.7553], ["In", 0.3685, 0.401, 0.2109], ["In", 0.7554, 0.771, 0.6368], ["In", 0.7177, 0.0226, 0.7968], ["O", 0.7127, 0.4542, 0.5848], ["O", 0.2594, 0.6425, 0.5092], ["O", 0.213, 0.3774, 0.0846], ["O", 0.3537, 0.0038, 0.3258], ["O", 0.9507, 0.3258, 0.7945], ["In", 0.6094, 0.3673, 0.4535], ["Hf", 0.1093, 0.7098, 0.5847], ["O", 0.9526, 0.0017, 0.8739], ["In", 0.4478, 0.6537, 0.5325], ["O", 0.269, 0.7825, 0.3152], ["In", 0.189, 0.6118, 0.3296], ["O", 0.912, 0.2019, 0.2079], ["O", 0.7207, 0.1634, 0.8986], ["O", 0.3756, 0.5004, 0.9669], ["O", 0.588, 0.6973, 0.6451], ["In", 0.2971, 0.3377, 0.9237], ["O", 0.637, 0.1056, 0.1062], ["O", 0.8851, 0.9226, 0.3271], ["O", 0.2152, 0.429, 0.3214], ["In", 0.0792, 0.4113, 0.7047], ["In", 0.0835, 0.3472, 0.2159], ["O", 0.8392, 0.028, 0.6687], ["O", 0.5867, 0.0763, 0.4378], ["Hf", 0.6575, 0.6151, 0.3317], ["O", 0.3938, 0.8175, 0.0952], ["O", 0.3992, 0.2327, 0.7132], ["O", 0.0966, 0.9583, 0.1812], ["O", 0.8162, 0.6507, 0.7696], ["In", 0.0143, 0.9164, 0.0177], ["Hf", 0.3392, 0.0631, 0.9305], ["In", 0.4244, 0.7166, 0.2249], ["Hf", 0.8715, 0.4017, 0.9558], ["In", 0.9141, 0.6186, 0.1198], ["In", 0.4873, 0.8757, 0.7275], ["O", 0.0662, 0.1099, 0.6819], ["O", 0.8728, 0.9876, 0.1098], ["O", 0.5206, 0.3851, 0.1073], ["In", 0.889, 0.7809, 0.415], ["In", 0.7715, 0.064, 0.5109], ["O", 0.9313, 0.4354, 0.1391], ["O", 0.3023, 0.9827, 0.7692], ["In", 0.5349, 0.9342, 0.0659], ["O", 0.7309, 0.4129, 0.8301], ["O", 0.7482, 0.3249, 0.0697], ["O", 0.9572, 0.248, 0.9906], ["O", 0.9285, 0.1221, 0.4438], ["O", 0.9569, 0.3779, 0.3546], ["Hf", 0.8097, 0.3389, 0.2363], ["In", 0.3677, 0.5891, 0.821], ["O", 0.0884, 0.63, 0.175], ["O", 0.5799, 0.6212, 0.179], ["O", 0.1995, 0.945, 0.9771], ["In", 0.2465, 0.131, 0.6849], ["O", 0.3848, 0.0491, 0.0941], ["O", 0.4864, 0.9628, 0.8979], ["In", 0.0036, 0.9452, 0.6827], ["In", 0.2834, 0.9085, 0.4565], ["O", 0.206, 0.184, 0.8745], ["O", 0.6913, 0.2212, 0.5824], ["O", 0.0629, 0.5824, 0.6833], ["O", 0.5985, 0.9365, 0.2484], ["O", 0.69, 0.8511, 0.793]]}, "run_times": ["r²SCAN and HSE06 on the channel's crystal in our DFT code (8 atoms): 8 s on 16 vCPUs (Intel Xeon).", "melt, quench and vibrations of the glass with PET-MAD, 6 runs (115 atoms): 1,716 to 1,802 s each on 4 vCPUs (AMD EPYC).", "r²SCAN relaxation of the glass in our DFT code, 6 runs (115 atoms): 236 to 539 s each on 16 vCPUs (AMD EPYC, Intel Xeon).", "levels of the glass in our DFT code, once with HSE06 and twice with dielectric-dependent PBE0, 6 runs (115 atoms): 492 to 1,246 s each on 16 vCPUs (AMD EPYC, Intel Xeon).", "melt and quench of the insulator on the channel with PET-MAD, 10 runs (287 atoms): 749 to 1,466 s each on 16 vCPUs (AMD EPYC, Intel Xeon).", "r²SCAN relaxation of the stack in our DFT code, 10 runs (383 atoms): 252 to 558 s each on 16 vCPUs (AMD EPYC, Intel Xeon)."]}